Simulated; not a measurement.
{"formula": "Ta3Nb4Ru", "space_group": "P4/mmm", "property": "Mössbauer parameters", "of": {"nucleus": "99Ru"}, "method": {"name": "r²SCAN", "program": "dft", "known_error": "In our tests its isomer shifts missed 11 measured ones by 0.06 mm/s on average, of a range of 1.9."}, "notes": ["The parameters are for atoms at rest. Velocities are for the γ ray of 89.4 keV. The coupling is eQVzz, for the excited level's tabulated quadrupole moment Q of +231 mb (Stone, IAEA, INDC(NDS)-0833, 2021).", "The isomer shift is against Ru metal, from the density at the nucleus by a straight line that is fitted to the measured shifts of 11 sites. Four of those are complex ions, which we calculated in salts of our own choice. We haven't compared this nucleus's calculated couplings with measured ones.", "Spin–orbit coupling is left out, which can move the gradients at and beside Ta. In our tests it moved some heavy elements' by next to nothing, and Bi's in Bi₂Se₃ by over half."], "values": {"sites": {"Ru": {"isomer_shift_mm_per_s": -0.02, "quadrupole_coupling_mm_per_s": -0.54, "Vzz_1e21_V_per_m2": -7.01, "asymmetry": 0, "Vzz_axis": "along c"}}}, "structure": {"cell": {"a": 3.249, "c": 13.177}, "sites": [["Ta", "1a", 0, 0, 0], ["Ta", "2g", 0, 0, 0.2535], ["Nb", "2h", 0.5, 0.5, 0.1288], ["Nb", "2h", 0.5, 0.5, 0.3815], ["Ru", "1b", 0, 0, 0.5]], "relaxed_in": "r²SCAN", "starting_structure": "a calculated one from the Alexandria database"}, "ground_state": {"method": "r²SCAN", "program": "dft", "energy_above_hull_meV_per_atom": 58, "magnetic_order": "none"}, "notes_on_the_results": {"notes": ["By Löwdin's projections, Ru's d orbitals hold 7.30 electrons, and dxy + dx²−y² − (dxz + dyz)/2 − dz² is +0.01, with z along the axis of Vzz. These counts move charge from anions to cations, so they compare only between sites with like neighbours, and to about 0.03 electron. A positive imbalance makes Vzz more positive, but uneven p orbitals, which aren't counted, often outweigh it."]}, "run_times": {"this_property": ["r²SCAN single point with electric field gradients (8 atoms, 2,888 k-points): 11 s on 16 vCPUs (AMD EPYC).", "r²SCAN single point with electric field gradients (8 atoms, 1,350 k-points): 30 s on 4 vCPUs (AMD EPYC).", "r²SCAN single point (8 atoms, 676 k-points): 25 s on 4 vCPUs (AMD EPYC).", "Together these used 6.6 vCPU-minutes."]}}